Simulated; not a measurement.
{"formula": "C9H11NOS", "space_group": "P-1", "property": "spin–orbit splittings at the band edges", "method": {"name": "r²SCAN with spin–orbit coupling", "program": "dft", "known_error": "In our tests on 11 semiconductors with no atom heavier than tellurium, r²SCAN's split-off energies were typically 5% under the measured ones (in Carrier and Wei, arXiv:cond-mat/0403409), while its gaps are usually too narrow, and its spin splittings have had only one test against measurement (Sakano et al., arXiv:1205.3005)."}, "notes": ["The bands, and so the gap, were made self-consistent with spin–orbit coupling, with no atom moved.", "The crystal has an inversion, which with time reversal keeps every level twofold, so no band's spins are split.", "Coordinates of k are in the reciprocal axes of the conventional cell.", "The remaining notes are on the crystal's structure and ground state.", "In a crystal of molecules, the gap in r²SCAN+rVV10 was typically 35 to 45% narrower than by G₀W₀ in our tests."], "structure": {"cell": {"a": 5.855, "b": 7.816, "c": 9.953, "alpha": 102.03, "beta": 93.68, "gamma": 104.3}, "sites": [["C", "2i", 0.0509, 0.3805, 0.1608], ["C", "2i", 0.0542, 0.1256, 0.2844], ["C", "2i", 0.077, 0.3244, 0.2989], ["C", "2i", 0.1223, 0.9764, 0.6629], ["C", "2i", 0.2234, 0.0372, 0.2162], ["C", "2i", 0.2695, 0.3962, 0.0842], ["C", "2i", 0.3445, 0.2218, 0.0398], ["C", "2i", 0.3967, 0.2357, 0.5817], ["C", "2i", 0.427, 0.1473, 0.1606], ["H", "2i", 0.0142, 0.5133, 0.1827], ["H", "2i", 0.0572, 0.6389, 0.6378], ["H", "2i", 0.1029, 0.7146, 0.9071], ["H", "2i", 0.1988, 0.1174, 0.9719], ["H", "2i", 0.2491, 0.4032, 0.3569], ["H", "2i", 0.2487, 0.9176, 0.6078], ["H", "2i", 0.2355, 0.4461, -0.0079], ["H", "2i", 0.4188, 0.5002, 0.1497], ["H", "2i", 0.4913, 0.2462, 0.9775], ["H", "2i", 0.5287, 0.2608, 0.2441], ["H", "2i", 0.4583, 0.9402, 0.8723], ["O", "2i", 0.1924, 0.872, 0.2032], ["N", "2i", 0.4464, 0.7337, 0.483], ["S", "2i", 0.1614, 0.2087, 0.675]], "relaxed_in": "r²SCAN+rVV10", "starting_structure": "a measured one from the Crystallography Open Database"}, "values": {"r²SCAN_gap_without_the_coupling_eV": 3.09, "r²SCAN_gap_with_the_coupling_eV": 3.09, "valence_top_at": "zone-boundary point k = (0.5, 0, 0)", "conduction_bottom_at": "zone-boundary point k = (0.5, −0.5, 0.5)", "valence_spin_splitting_meV": 0, "valence_spin_splitting_coefficient_α_eV_Å": 0, "conduction_spin_splitting_meV": 0, "conduction_spin_splitting_coefficient_α_eV_Å": 0}, "ground_state": {"method": "r²SCAN+rVV10", "program": "dft", "energy_above_hull_meV_per_atom": 218, "magnetic_order": "none"}, "notes_on_the_results": {"notes": ["Without the coupling, neither edge is a threefold level that lies clear of the other bands, so no split-off energy is given.", "The remaining notes are on the crystal's structure and ground state.", "Its volume ends 8% smaller than in the measured structure from which it began. The calculation leaves out thermal and zero-point expansion."]}, "run_times": {"this_property": ["r²SCAN single point, 2 runs (46 atoms): 8 s (24 k-points) and 13 s (112 k-points) on 16 vCPUs (Intel Xeon).", "r²SCAN single point with band energies, 2 runs (46 atoms, 24 k-points): 10 s (bands at 54 k-points) and 19 s (bands at 118 k-points) on 16 vCPUs (Intel Xeon).", "r²SCAN+SOC single point with band energies (46 atoms, 24 k-points, with a search for the band edges over many further k-points): 29 s on 16 vCPUs (Intel Xeon).", "Together these used 21 vCPU-minutes."]}}